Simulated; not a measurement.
{"formula": "Ca2ScTaO6", "space_group": "P2_1/c", "property": "shifts of the vibrations at Γ with pressure", "method": {"name": "harmonic modes at Γ, from force constants by perturbation theory in r²SCAN, in cells with 2% less and more volume, with the shape and atoms relaxed", "program": "The DFT code, with our own scripts for the modes and their slopes", "known_error": "In our tests on 14 insulators without moments, half of 62 measured slopes, all under 10 cm⁻¹ per GPa, were met within 0.4, and nine in ten within 1.1."}, "notes": ["A Grüneisen parameter is −d ln ν/d ln V, and a slope is that times the frequency over the bulk modulus, both at zero pressure and 0 K.", "In our tests, two codes' Grüneisen parameters differed by up to 0.15 for lines above 170 cm⁻¹, and mostly by up to 0.4 for those from 90 to 150, and none under 90 was compared. For a line near 90 cm⁻¹ that pressure softens fast, they were −5.9 and −4.4.", "Polar modes are taken at their transverse frequencies.", "The cell's angles change too, so the axes' changes needn't add up to the volume's.", "The values leave out spin–orbit coupling.", "The remaining notes are on the crystal's structure and ground state.", "In a wide-gap oxide of Ti, V, Nb, Ta, Mo or W, the gap in r²SCAN is typically 0 to 15% below the measured edge of absorption, by our tests."], "structure": {"cell": {"a": 5.487, "b": 5.655, "c": 9.586, "beta": 124.97}, "sites": [["Ca", "4e", 0.2612, 0.0507, 0.7486], ["Sc", "2a", 0, 0, 0], ["Ta", "2d", 0.5, 0, 0.5], ["O", "4e", 0.1598, 0.0337, 0.2573], ["O", "4e", 0.2576, 0.6964, 0.0492], ["O", "4e", 0.3601, 0.2108, 0.0536]], "relaxed_in": "r²SCAN", "starting_structure": "a calculated one from the Materials Project"}, "values": {"highest_mode_slope_cm-1_per_GPa": 4.8, "highest_mode_gruneisen_parameter": 0.99, "least_gruneisen_parameter_of_modes_from_50_cm-1": 0.7, "modes": [{"frequency_cm-1": 94, "symmetry": "Au", "allowed_in": "infrared", "gruneisen_parameter": 0.7, "slope_cm-1_per_GPa": 0.4, "kinetic_energy_and_motion": "Ta 66%, O 18%"}, {"frequency_cm-1": 104, "symmetry": "Bu", "allowed_in": "infrared", "gruneisen_parameter": 1.2, "slope_cm-1_per_GPa": 0.7, "kinetic_energy_and_motion": "Ta 69%, O 18%"}, {"frequency_cm-1": 134, "symmetry": "Au", "allowed_in": "infrared", "gruneisen_parameter": 0.9, "slope_cm-1_per_GPa": 0.7, "kinetic_energy_and_motion": "Ta 83%"}, {"frequency_cm-1": 140, "symmetry": "Bu", "allowed_in": "infrared", "gruneisen_parameter": 3.1, "slope_cm-1_per_GPa": 2.6, "kinetic_energy_and_motion": "Ca 50%, O 42%"}, {"frequency_cm-1": 145, "symmetry": "Au", "allowed_in": "infrared", "gruneisen_parameter": 1.4, "slope_cm-1_per_GPa": 1.2, "kinetic_energy_and_motion": "Ca 63%, O 19%"}, {"frequency_cm-1": 147, "symmetry": "Ag", "allowed_in": "Raman", "gruneisen_parameter": 3.0, "slope_cm-1_per_GPa": 2.6, "kinetic_energy_and_motion": "O 74%, Ca 26%"}, {"frequency_cm-1": 163, "symmetry": "Bu", "allowed_in": "infrared", "gruneisen_parameter": 1.9, "slope_cm-1_per_GPa": 1.9, "kinetic_energy_and_motion": "Ca 54%, Sc 26%"}, {"frequency_cm-1": 175, "symmetry": "Au", "allowed_in": "infrared", "gruneisen_parameter": 2.36, "slope_cm-1_per_GPa": 2.4, "kinetic_energy_and_motion": "Ca 70%, Sc 16%"}, {"frequency_cm-1": 176, "symmetry": "Ag", "allowed_in": "Raman", "gruneisen_parameter": 2.76, "slope_cm-1_per_GPa": 2.9, "kinetic_energy_and_motion": "Ca 80%, O 20%"}, {"frequency_cm-1": 182, "symmetry": "Bg", "allowed_in": "Raman", "gruneisen_parameter": 1.61, "slope_cm-1_per_GPa": 1.7, "kinetic_energy_and_motion": "Ca 51%, O 49%"}, {"frequency_cm-1": 183, "symmetry": "Ag", "allowed_in": "Raman", "gruneisen_parameter": 2.12, "slope_cm-1_per_GPa": 2.3, "kinetic_energy_and_motion": "Ca 94%"}, {"frequency_cm-1": 194, "symmetry": "Bu", "allowed_in": "infrared", "gruneisen_parameter": 2.13, "slope_cm-1_per_GPa": 2.4, "kinetic_energy_and_motion": "Ca 53%, O 33%"}, {"frequency_cm-1": 197, "symmetry": "Bg", "allowed_in": "Raman", "gruneisen_parameter": 1.96, "slope_cm-1_per_GPa": 2.3, "kinetic_energy_and_motion": "Ca 53%, O 47%"}, {"frequency_cm-1": 210, "symmetry": "Au", "allowed_in": "infrared", "gruneisen_parameter": 1.54, "slope_cm-1_per_GPa": 1.9, "kinetic_energy_and_motion": "O 73%, Sc 15%"}, {"frequency_cm-1": 212, "symmetry": "Bg", "allowed_in": "Raman", "gruneisen_parameter": 2.28, "slope_cm-1_per_GPa": 2.9, "kinetic_energy_and_motion": "O 65%, Ca 35%"}, {"frequency_cm-1": 212, "symmetry": "Au", "allowed_in": "infrared", "gruneisen_parameter": 1.96, "slope_cm-1_per_GPa": 2.5, "kinetic_energy_and_motion": "Ca 65%, Ta 23%"}, {"frequency_cm-1": 224, "symmetry": "Bu", "allowed_in": "infrared", "gruneisen_parameter": 1.42, "slope_cm-1_per_GPa": 1.9, "kinetic_energy_and_motion": "O 46%, Ta 30%, Sc 20%"}, {"frequency_cm-1": 225, "symmetry": "Bg", "allowed_in": "Raman", "gruneisen_parameter": 1.5, "slope_cm-1_per_GPa": 2.0, "kinetic_energy_and_motion": "Ca 58%, O 42%"}, {"frequency_cm-1": 226, "symmetry": "Au", "allowed_in": "infrared", "gruneisen_parameter": 1.25, "slope_cm-1_per_GPa": 1.7, "kinetic_energy_and_motion": "O 52%, Sc 32%"}, {"frequency_cm-1": 231, "symmetry": "Bu", "allowed_in": "infrared", "gruneisen_parameter": 1.51, "slope_cm-1_per_GPa": 2.1, "kinetic_energy_and_motion": "O 45%, Ta 25%, Sc 24%"}, {"frequency_cm-1": 242, "symmetry": "Bg", "allowed_in": "Raman", "gruneisen_parameter": 2.12, "slope_cm-1_per_GPa": 3.0, "kinetic_energy_and_motion": "Ca 77%, O 23%"}, {"frequency_cm-1": 260, "symmetry": "Au", "allowed_in": "infrared", "gruneisen_parameter": 1.59, "slope_cm-1_per_GPa": 2.5, "kinetic_energy_and_motion": "O 88%"}, {"frequency_cm-1": 261, "symmetry": "Ag", "allowed_in": "Raman", "gruneisen_parameter": 2.21, "slope_cm-1_per_GPa": 3.4, "kinetic_energy_and_motion": "Ca 75%, O 25%"}, {"frequency_cm-1": 277, "symmetry": "Bu", "allowed_in": "infrared", "gruneisen_parameter": 2.43, "slope_cm-1_per_GPa": 4.0, "kinetic_energy_and_motion": "O 62%, Ca 20%, Sc 17%"}, {"frequency_cm-1": 279, "symmetry": "Au", "allowed_in": "infrared", "gruneisen_parameter": 1.4, "slope_cm-1_per_GPa": 2.3, "kinetic_energy_and_motion": "O 65%, Sc 24%"}, {"frequency_cm-1": 281, "symmetry": "Ag", "allowed_in": "Raman", "gruneisen_parameter": 1.29, "slope_cm-1_per_GPa": 2.1, "kinetic_energy_and_motion": "O 89%"}, {"frequency_cm-1": 288, "symmetry": "Bu", "allowed_in": "infrared", "gruneisen_parameter": 1.85, "slope_cm-1_per_GPa": 3.2, "kinetic_energy_and_motion": "O 50%, Ca 23%, Sc 19%"}, {"frequency_cm-1": 291, "symmetry": "Au", "allowed_in": "infrared", "gruneisen_parameter": 2.27, "slope_cm-1_per_GPa": 3.9, "kinetic_energy_and_motion": "O 55%, Sc 35%"}, {"frequency_cm-1": 301, "symmetry": "Bu", "allowed_in": "infrared", "gruneisen_parameter": 1.11, "slope_cm-1_per_GPa": 2.0, "kinetic_energy_and_motion": "O 44%, Sc 31%, Ca 18%"}, {"frequency_cm-1": 326, "symmetry": "Ag", "allowed_in": "Raman", "gruneisen_parameter": 1.57, "slope_cm-1_per_GPa": 3.0, "kinetic_energy_and_motion": "O 90%"}, {"frequency_cm-1": 327, "symmetry": "Au", "allowed_in": "infrared", "gruneisen_parameter": 2.41, "slope_cm-1_per_GPa": 4.7, "kinetic_energy_and_motion": "O 44%, Ca 29%, Sc 21%"}, {"frequency_cm-1": 327, "symmetry": "Bg", "allowed_in": "Raman", "gruneisen_parameter": 2.05, "slope_cm-1_per_GPa": 4.0, "kinetic_energy_and_motion": "O 83%, Ca 17%"}, {"frequency_cm-1": 348, "symmetry": "Au", "allowed_in": "infrared", "gruneisen_parameter": 2.01, "slope_cm-1_per_GPa": 4.2, "kinetic_energy_and_motion": "Sc 53%, O 30%; stretches Sc–O"}, {"frequency_cm-1": 354, "symmetry": "Bu", "allowed_in": "infrared", "gruneisen_parameter": 1.95, "slope_cm-1_per_GPa": 4.1, "kinetic_energy_and_motion": "Sc 47%, O 40%; stretches Sc–O"}, {"frequency_cm-1": 362, "symmetry": "Bu", "allowed_in": "infrared", "gruneisen_parameter": 1.9, "slope_cm-1_per_GPa": 4.1, "kinetic_energy_and_motion": "O 47%, Sc 36%"}, {"frequency_cm-1": 371, "symmetry": "Ag", "allowed_in": "Raman", "gruneisen_parameter": 1.34, "slope_cm-1_per_GPa": 2.9, "kinetic_energy_and_motion": "O 97%"}, {"frequency_cm-1": 375, "symmetry": "Bu", "allowed_in": "infrared", "gruneisen_parameter": 2.12, "slope_cm-1_per_GPa": 4.7, "kinetic_energy_and_motion": "O 72%, Sc 23%"}, {"frequency_cm-1": 397, "symmetry": "Bg", "allowed_in": "Raman", "gruneisen_parameter": 1.17, "slope_cm-1_per_GPa": 2.8, "kinetic_energy_and_motion": "O 94%"}, {"frequency_cm-1": 424, "symmetry": "Au", "allowed_in": "infrared", "gruneisen_parameter": 1.09, "slope_cm-1_per_GPa": 2.7, "kinetic_energy_and_motion": "O 54%, Sc 27%"}, {"frequency_cm-1": 425, "symmetry": "Bu", "allowed_in": "infrared", "gruneisen_parameter": 0.71, "slope_cm-1_per_GPa": 1.8, "kinetic_energy_and_motion": "O 54%, Sc 24%"}, {"frequency_cm-1": 446, "symmetry": "Bg", "allowed_in": "Raman", "gruneisen_parameter": 0.96, "slope_cm-1_per_GPa": 2.5, "kinetic_energy_and_motion": "O 99%"}, {"frequency_cm-1": 448, "symmetry": "Ag", "allowed_in": "Raman", "gruneisen_parameter": 0.99, "slope_cm-1_per_GPa": 2.6, "kinetic_energy_and_motion": "O 100%"}, {"frequency_cm-1": 454, "symmetry": "Ag", "allowed_in": "Raman", "gruneisen_parameter": 1.01, "slope_cm-1_per_GPa": 2.7, "kinetic_energy_and_motion": "O 100%"}, {"frequency_cm-1": 477, "symmetry": "Au", "allowed_in": "infrared", "gruneisen_parameter": 1.56, "slope_cm-1_per_GPa": 4.4, "kinetic_energy_and_motion": "O 82%; stretches Sc–O"}, {"frequency_cm-1": 481, "symmetry": "Bg", "allowed_in": "Raman", "gruneisen_parameter": 1.07, "slope_cm-1_per_GPa": 3.1, "kinetic_energy_and_motion": "O 100%"}, {"frequency_cm-1": 514, "symmetry": "Bu", "allowed_in": "infrared", "gruneisen_parameter": 1.56, "slope_cm-1_per_GPa": 4.8, "kinetic_energy_and_motion": "O 97%; stretches Ta–O"}, {"frequency_cm-1": 529, "symmetry": "Au", "allowed_in": "infrared", "gruneisen_parameter": 1.46, "slope_cm-1_per_GPa": 4.6, "kinetic_energy_and_motion": "O 91%; stretches Ta–O"}, {"frequency_cm-1": 530, "symmetry": "Au", "allowed_in": "infrared", "gruneisen_parameter": 1.41, "slope_cm-1_per_GPa": 4.4, "kinetic_energy_and_motion": "O 97%; stretches Ta–O"}, {"frequency_cm-1": 540, "symmetry": "Bu", "allowed_in": "infrared", "gruneisen_parameter": 1.53, "slope_cm-1_per_GPa": 4.9, "kinetic_energy_and_motion": "O 98%; stretches Ta–O and Sc–O"}, {"frequency_cm-1": 548, "symmetry": "Au", "allowed_in": "infrared", "gruneisen_parameter": 1.3, "slope_cm-1_per_GPa": 4.2, "kinetic_energy_and_motion": "O 92%; stretches Ta–O"}, {"frequency_cm-1": 553, "symmetry": "Bu", "allowed_in": "infrared", "gruneisen_parameter": 1.39, "slope_cm-1_per_GPa": 4.5, "kinetic_energy_and_motion": "O 98%; stretches Ta–O and Sc–O"}, {"frequency_cm-1": 574, "symmetry": "Ag", "allowed_in": "Raman", "gruneisen_parameter": 1.72, "slope_cm-1_per_GPa": 5.9, "kinetic_energy_and_motion": "O 100%; stretches Ta–O and Sc–O"}, {"frequency_cm-1": 578, "symmetry": "Bg", "allowed_in": "Raman", "gruneisen_parameter": 1.63, "slope_cm-1_per_GPa": 5.6, "kinetic_energy_and_motion": "O 100%; stretches Ta–O and Sc–O"}, {"frequency_cm-1": 583, "symmetry": "Ag", "allowed_in": "Raman", "gruneisen_parameter": 1.62, "slope_cm-1_per_GPa": 5.6, "kinetic_energy_and_motion": "O 100%; stretches Ta–O and Sc–O"}, {"frequency_cm-1": 733, "symmetry": "Bg", "allowed_in": "Raman", "gruneisen_parameter": 1.17, "slope_cm-1_per_GPa": 5.1, "kinetic_energy_and_motion": "O 98%; stretches Ta–O and Sc–O"}, {"frequency_cm-1": 797, "symmetry": "Bg", "allowed_in": "Raman", "gruneisen_parameter": 0.97, "slope_cm-1_per_GPa": 4.6, "kinetic_energy_and_motion": "O 100%; stretches Ta–O and Sc–O"}, {"frequency_cm-1": 812, "symmetry": "Ag", "allowed_in": "Raman", "gruneisen_parameter": 0.99, "slope_cm-1_per_GPa": 4.8, "kinetic_energy_and_motion": "O 100%; stretches Ta–O and Sc–O"}], "bulk_modulus_GPa": 169, "percent_change_of_axes_for_1_percent_of_volume": {"a": 0.35, "b": 0.3, "c": 0.35}}, "ground_state": {"method": "r²SCAN", "program": "dft", "energy_above_hull_meV_per_atom": 0, "magnetic_order": "none"}, "notes_on_the_results": {"notes": ["A separate calculation of its harmonic spectrum, by frozen waves, found no imaginary mode at its own wavevectors."]}, "run_times": {"this_property": ["r²SCAN relaxation in a fixed cell, 7 runs (20 atoms, 150 k-points): from 12 s (1 step) to 20 s (4 steps) on 16 vCPUs (AMD EPYC), summing to 1.8 min.", "r²SCAN DFPT Γ-point phonons with their ground state, 3 runs (20 atoms, 36 k-points): 31 to 59 s each on 16 vCPUs (Intel Xeon), summing to 2.0 min.", "Together these used 62 vCPU-minutes."]}}